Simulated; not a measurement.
{"formula": "In7GaSn4", "space_group": "C2/m", "property": "Mössbauer parameters", "of": {"nucleus": "119Sn"}, "method": {"name": "r²SCAN", "program": "dft", "known_error": "In our tests its isomer shifts missed 27 measured ones by 0.12 mm/s on average, and its splittings were typically a quarter off, and too large for tin(II)."}, "notes": ["The parameters are for atoms at rest. Velocities are for the γ ray of 23.87 keV. The splitting has the sign of eQVzz, for the excited level's tabulated quadrupole moment Q of −132 mb (Stone, IAEA, INDC(NDS)-0833, 2021). A site's number counts its element's sites in the structure's order.", "The isomer shift is against CaSnO₃ or SnO₂, from the density at the nucleus by a straight line that is fitted to the measured shifts of 27 sites. How well it ranks similar crystals hasn't been tested.", "Spin–orbit coupling is left out, which can move the gradients at and beside In and Sn. In our tests it moved some heavy elements' by next to nothing, and Bi's in Bi₂Se₃ by over half.", "The remaining notes are on the crystal's structure and ground state.", "r²SCAN puts grey tin, the reference for Sn, about 0.1 eV per atom too far below white tin, the metal (against the real difference in Mehl et al., arXiv:2010.07168). So a metal's formation energy can be about 0.1 eV too high for each Sn atom, as our fit to measured intermetallics also finds, with a wide scatter. That changes its energy above the hull only where elemental Sn is a competing phase."], "values": {"sites": {"Sn1": {"isomer_shift_mm_per_s": 2.57, "quadrupole_splitting_mm_per_s": 0.61, "Vzz_1e21_V_per_m2": -7.14, "asymmetry": 0.38, "Vzz_axis": "at 31° to its shortest bond (to In)"}, "Sn2": {"isomer_shift_mm_per_s": 2.69, "quadrupole_splitting_mm_per_s": 0.6, "Vzz_1e21_V_per_m2": -7.02, "asymmetry": 0.38, "Vzz_axis": "at 38° to its shortest bond (to In)"}}, "mean_isomer_shift_mm_per_s": 2.63}, "structure": {"cell": {"a": 14.052, "b": 5.562, "c": 10.069, "beta": 122.63}, "sites": [["In", "2a", 0, 0, 0], ["In", "4i", 0.1535, 0, 0.5403], ["In", "4i", 0.324, 0, 0.0706], ["In", "4i", 0.4101, 0, 0.6663], ["Ga", "2b", 0, 0.5, 0], ["Sn", "4i", 0.0797, 0, 0.7663], ["Sn", "4i", 0.2449, 0, 0.3035]], "relaxed_in": "r²SCAN", "starting_structure": "a calculated one from the Alexandria database"}, "ground_state": {"method": "r²SCAN", "program": "dft", "energy_above_hull_meV_per_atom": 108, "magnetic_order": "none"}, "notes_on_the_results": {"notes": ["At Sn2, a coarser mesh of k-points changes the quadrupole splitting by 0.03 mm/s.", "By Löwdin's projections, Sn1's valence shell holds 1.47 s and 2.44 p electrons, of which the p orbital along the axis of Vzz holds 0.86 electrons, and the two across it 0.79 each on average; Sn2's valence shell holds 1.53 s and 2.33 p electrons, of which the p orbital along the axis of Vzz holds 0.82 electrons, and the two across it 0.75 each on average. These counts move charge from anions to cations, so they compare only between sites with like neighbours, and to about 0.03 electron. In our tests an imbalance of under 0.2 electron followed the gradient poorly. In a few test crystals an s electron was worth about +3.6 mm/s of shift, and a p electron −0.4."]}, "run_times": {"this_property": ["r²SCAN single point with electric field gradients, 2 runs (12 atoms): 14 s (288 k-points) and 27 s (672 k-points) on 16 vCPUs (AMD EPYC).", "r²SCAN single point (12 atoms, 288 k-points): 23 s on 16 vCPUs (AMD EPYC).", "Together these used 17 vCPU-minutes."]}}